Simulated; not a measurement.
{"formula": "V6AuGe", "space_group": "Pm-3", "property": "Bader charges", "method": {"name": "r²SCAN, with Bader's analysis of the density", "program": "our DFT code", "known_error": "In our tests on over 100 crystals, our DFT code's and VASP's mean charges of an element differed by 0.01 e in the median, and by about 0.3 e at most, in perchlorates, where our DFT code's match a calculation with all the electrons."}, "notes": ["A Bader charge is not an oxidation state: in a salt it's usually smaller, and in an alloy it also counts how the atoms share the space.", "Our own script averages the atoms' charges, and gives any maximum of the density on a bond between two like atoms of a non-metal or metalloid to those atoms.", "Electrons between the atoms, as in an electride, count as an atom's unless the density has a maximum there.", "The values leave out spin–orbit coupling.", "The remaining notes are on the crystal's structure and ground state.", "r²SCAN can give a metal moments that are too large, or that the real one lacks, and can choose the wrong order."], "caution": "The crystal's structure or ground state is in some doubt; see the notes after the results.", "values": {"mean_charges_e": {"V": 0.58, "Au": -2.04, "Ge": -1.42}, "mean_basin_volumes_Å3": {"V": 11.9, "Au": 22.4, "Ge": 19.4}}, "structure": {"cell": {"a": 4.839}, "sites": [["V", "6f", 0.2536, 0, 0.5], ["Au", "1a", 0, 0, 0], ["Ge", "1b", 0.5, 0.5, 0.5]], "relaxed_in": "r²SCAN", "starting_structure": "a calculated one, made by putting other elements into a structure from the Materials Project or the Crystallography Open Database and relaxing it with the learned potential PET-OMat"}, "ground_state": {"method": "r²SCAN", "program": "our DFT code", "energy_above_hull_meV_per_atom": 17, "magnetic_order": "antiferromagnetic"}, "notes_on_the_results": {"notes": ["The remaining notes are on the crystal's structure and ground state.", "In its magnetic order, a distortion strains the crystal by up to 1.0% and shifts atoms by up to 0.04 Å, which is averaged out in the structure that is given."]}, "run_times": {"this_property": ["Our DFT code, r²SCAN single point with Bader charges (8 atoms, 864 k-points, spin-polarised): 66 s on 16 vCPUs (AMD EPYC)."]}}